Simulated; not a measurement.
{"formula": "PrLuSe3", "space_group": "Cmcm", "property": "formation and cohesive energy", "units": {"formation energy": "eV per atom"}, "notes": ["The measured volume is a single paper's, mostly at room temperature, and other papers' can differ from it by 1 or 2%.", "These energies are for 0 K, without zero-point motion, and without spin–orbit coupling unless their method names it.", "The starting structure is a measured one from the Crystallography Open Database, with 10 atoms in the primitive cell.", "Our PAW files hold the 4f electrons of Pr in the core, as those of a trivalent ion, so its 4f moments and levels are left out unless a method treats that shell by name.", "A method without structure_from relaxed the crystal itself. Its time sums all of its runs on this crystal, with any search of magnetic orders. A method with structure_from starts from that ground state, whose runs its time leaves out, and so does one with relaxed_again_from, which then relaxes the crystal by its own method. Runs on elements and free atoms, which many crystals share, are mostly left out too. Machines differ, so like runs' times can differ severalfold. K-points are counted before symmetry."], "calculated": {"the local density approximation": [{"method": "LDA", "program": "our DFT code", "notes": ["Its PAW files were made for PBE, and in tests two programs' LDA formation energies typically differed by 0.01 eV per atom, and by 0.02 in oxides."], "values": {"formation energy": -1.887}, "volume_above_measured_percent": -3.9, "vCPU_hours": 0.16, "longest_run": "Our DFT code, LDA relaxation (10 atoms, 96 k-points, 5 steps): 40 s on 4 vCPUs (AMD EPYC)"}], "GGAs": [{"method": "AM05", "program": "VASP 6.6.1", "values": {"formation energy": -1.838}, "volume_above_measured_percent": -0.3}, {"method": "BLYP", "program": "our DFT code", "values": {"formation energy": -1.897}, "volume_above_measured_percent": 9.5, "vCPU_hours": 0.18, "longest_run": "Our DFT code, BLYP relaxation (10 atoms, 80 k-points, 6 steps): 44 s on 4 vCPUs (AMD EPYC)"}, {"method": "PBE", "program": "VASP 6.6.1", "values": {"formation energy": -1.854}, "volume_above_measured_percent": 3.9}, {"method": "PBE", "program": "our DFT code", "values": {"formation energy": -1.855}, "volume_above_measured_percent": 3.7, "vCPU_hours": 0.18, "longest_run": "Our DFT code, PBE single point with band energies (10 atoms, 96 k-points, bands at 100 k-points): 62 s on 4 vCPUs (Intel Xeon)"}, {"method": "PBEsol", "program": "our DFT code", "values": {"formation energy": -1.868}, "volume_above_measured_percent": -1.1, "vCPU_hours": 0.16, "longest_run": "Our DFT code, PBEsol relaxation (10 atoms, 80 k-points, 5 steps): 33 s on 4 vCPUs (AMD EPYC)"}, {"method": "PBEsol", "program": "VASP 6.6.1", "values": {"formation energy": -1.866}, "volume_above_measured_percent": -0.9}, {"method": "revPBE", "program": "our DFT code", "values": {"formation energy": -1.798}, "volume_above_measured_percent": 6.2, "vCPU_hours": 0.17, "longest_run": "Our DFT code, revPBE relaxation (10 atoms, 80 k-points, 6 steps): 47 s on 4 vCPUs (AMD EPYC)"}, {"method": "RPBE", "program": "our DFT code", "values": {"formation energy": -1.781}, "volume_above_measured_percent": 7.2, "vCPU_hours": 0.23, "longest_run": "Our DFT code, RPBE relaxation (10 atoms, 80 k-points, 6 steps): 2.0 min on 4 vCPUs (Intel Xeon)"}], "GGAs with dispersion forces": [{"method": "BEEF-vdW", "program": "VASP 6.6.1", "values": {"formation energy": -1.865}, "volume_above_measured_percent": 5.5}, {"method": "optB86b-vdW", "program": "VASP 6.6.1", "values": {"formation energy": -1.911}, "volume_above_measured_percent": 1.3}, {"method": "optB88-vdW", "program": "VASP 6.6.1", "values": {"formation energy": -1.947}, "volume_above_measured_percent": 3.0}, {"method": "PBE+D3", "program": "our DFT code", "values": {"formation energy": -1.896}, "volume_above_measured_percent": 0.0, "vCPU_hours": 0.31, "longest_run": "Our DFT code, PBE+D3 relaxation (10 atoms, 80 k-points, 5 steps): 88 s on 4 vCPUs (Intel Xeon)"}, {"method": "rev-vdW-DF2", "program": "VASP 6.6.1", "values": {"formation energy": -1.904}, "volume_above_measured_percent": 1.5}, {"method": "revPBE+D3", "program": "our DFT code", "values": {"formation energy": -1.914}, "volume_above_measured_percent": -1.1, "vCPU_hours": 0.16, "longest_run": "Our DFT code, revPBE+D3 relaxation (10 atoms, 80 k-points, 7 steps): 43 s on 4 vCPUs (AMD EPYC)"}, {"method": "rVV10", "program": "VASP 6.6.1", "values": {"formation energy": -1.849}, "volume_above_measured_percent": 5.7}, {"method": "vdW-DF-cx", "program": "VASP 6.6.1", "values": {"formation energy": -1.902}, "volume_above_measured_percent": -0.1}, {"method": "vdW-DF2", "program": "VASP 6.6.1", "values": {"formation energy": -1.917}, "volume_above_measured_percent": 11.8}, {"method": "vdW-DF3-opt2", "program": "VASP 6.6.1", "values": {"formation energy": -1.902}, "volume_above_measured_percent": 1.0}], "meta-GGAs": [{"method": "LAK", "program": "VASP 6.6.1", "values": {"formation energy": -2.065}, "volume_above_measured_percent": 6.8, "notes_on_the_results": {"notes": ["Its formation energy is from double hcp Pr (space group P6_3/mmc, with weak antiferromagnetic 5d moments in LAK), hcp Lu (space group P6_3/mmc, ferromagnetic in LAK, unlike the real metal) and trigonal Se (space group P3_121)."]}}, {"method": "MS2", "program": "VASP 6.6.1", "values": {"formation energy": -1.959}, "volume_above_measured_percent": 0.9}, {"method": "OFR2", "program": "VASP 6.6.1", "notes": ["In our tests this functional took one or more elements, which it isn't run on, to energies that seem too low by over 0.1 eV per atom. A compound could do the same."], "values": {"formation energy": -2.011}, "volume_above_measured_percent": -0.5}, {"method": "r²SCAN", "program": "our DFT code", "values": {"formation energy": -2.164}, "volume_above_measured_percent": 2.7, "vCPU_hours": 0.17, "longest_run": "Our DFT code, r²SCAN single point (10 atoms, 192 k-points): 37 s on 4 vCPUs (Intel Xeon)", "notes_on_the_results": {"notes": ["Its formation energy is from double hcp Pr (space group P6_3/mmc), hcp Lu (space group P6_3/mmc, ferromagnetic in r²SCAN, unlike the real metal; the moments lower it by about 25 meV per atom) and trigonal Se (space group P3_121)."]}}, {"method": "r²SCAN", "program": "VASP 6.6.1", "values": {"formation energy": -2.164}, "volume_above_measured_percent": 3.0, "notes_on_the_results": {"notes": ["Its formation energy is from double hcp Pr (space group P6_3/mmc), hcp Lu (space group P6_3/mmc, ferromagnetic in r²SCAN, unlike the real metal; the moments lower it by about 25 meV per atom) and trigonal Se (space group P3_121)."]}}, {"method": "r²SCAN+D3", "program": "our DFT code", "values": {"formation energy": -2.188}, "volume_above_measured_percent": 1.1, "vCPU_hours": 0.14, "longest_run": "Our DFT code, r²SCAN+D3 single point (10 atoms, 192 k-points): 38 s on 4 vCPUs (Intel Xeon)", "notes_on_the_results": {"notes": ["Its formation energy is from double hcp Pr (space group P6_3/mmc), hcp Lu (space group P6_3/mmc, ferromagnetic in r²SCAN+D3, unlike the real metal; the moments lower it by about 25 meV per atom) and trigonal Se (space group P3_121)."]}}, {"method": "r²SCAN+D4", "program": "our DFT code", "values": {"formation energy": -2.179}, "volume_above_measured_percent": 1.7, "vCPU_hours": 0.13, "longest_run": "Our DFT code, r²SCAN+D4 single point (10 atoms, 48 k-points, spin-polarised): 30 s on 4 vCPUs (Intel Xeon)", "notes_on_the_results": {"notes": ["Its formation energy is from double hcp Pr (space group P6_3/mmc), hcp Lu (space group P6_3/mmc, ferromagnetic in r²SCAN+D4, unlike the real metal; the moments lower it by about 25 meV per atom) and trigonal Se (space group P3_121)."]}}, {"method": "r²SCAN+rVV10", "program": "our DFT code", "values": {"formation energy": -2.178}, "volume_above_measured_percent": 1.2, "vCPU_hours": 0.15, "longest_run": "Our DFT code, r²SCAN+rVV10 single point (10 atoms, 192 k-points): 38 s on 4 vCPUs (Intel Xeon)", "notes_on_the_results": {"notes": ["Its formation energy is from double hcp Pr (space group P6_3/mmc), hcp Lu (space group P6_3/mmc, ferromagnetic in r²SCAN+rVV10, unlike the real metal; the moments lower it by about 25 meV per atom) and trigonal Se (space group P3_121)."]}}, {"method": "SCAN", "program": "VASP 6.6.1", "values": {"formation energy": -2.103}, "volume_above_measured_percent": 1.9, "notes_on_the_results": {"notes": ["Its formation energy is from double hcp Pr (space group P6_3/mmc), hcp Lu (space group P6_3/mmc, ferromagnetic in SCAN, unlike the real metal) and trigonal Se (space group P3_121)."]}}], "hybrid functionals": [{"method": "B3LYP", "program": "our DFT code", "values": {"formation energy": -2.146}, "volume_above_measured_percent": 7.5, "vCPU_hours": 2.1, "longest_run": "Our DFT code, B3LYP relaxation (10 atoms, 48 k-points, 6 steps): 4.9 min on 16 vCPUs (AMD EPYC)", "notes_on_the_results": {"notes": ["Its formation energy is from double hcp Pr (space group P6_3/mmc), hcp Lu (space group P6_3/mmc, ferromagnetic in the lowest state that our search found in B3LYP, unlike the real metal) and trigonal Se (space group P3_121)."]}}, {"method": "HSE06", "program": "our DFT code", "values": {"formation energy": -2.113}, "volume_above_measured_percent": 2.8, "vCPU_hours": 2.0, "longest_run": "Our DFT code, HSE06 relaxation (10 atoms, 48 k-points, 4 steps): 5.4 min on 16 vCPUs (Intel Xeon)", "notes_on_the_results": {"notes": ["Its formation energy is from double hcp Pr (space group P6_3/mmc), hcp Lu (space group P6_3/mmc, ferromagnetic in the lowest state that our search found in HSE06, unlike the real metal; the moments lower it by about 45 meV per atom) and trigonal Se (space group P3_121)."]}}, {"method": "HSE06+D3", "program": "our DFT code", "values": {"formation energy": -2.191}, "volume_above_measured_percent": -1.9, "vCPU_hours": 2.4, "longest_run": "Our DFT code, HSE06+D3 relaxation (10 atoms, 48 k-points, 6 steps): 6.5 min on 16 vCPUs (AMD EPYC)", "notes_on_the_results": {"notes": ["Its formation energy is from double hcp Pr (space group P6_3/mmc), hcp Lu (space group P6_3/mmc, ferromagnetic in the lowest state that our search found in HSE06+D3, unlike the real metal; the moments lower it by about 45 meV per atom) and trigonal Se (space group P3_121)."]}}, {"method": "HSEsol", "program": "our DFT code", "values": {"formation energy": -2.144}, "volume_above_measured_percent": -0.3, "vCPU_hours": 2.6, "longest_run": "Our DFT code, HSEsol relaxation (10 atoms, 48 k-points, 6 steps): 7.9 min on 16 vCPUs (Intel Xeon)", "notes_on_the_results": {"notes": ["Its formation energy is from double hcp Pr (space group P6_3/mmc), hcp Lu (space group P6_3/mmc, ferromagnetic in the lowest state that our search found in HSEsol, unlike the real metal) and trigonal Se (space group P3_121)."]}}, {"method": "PBE0", "program": "our DFT code", "values": {"formation energy": -2.135}, "volume_above_measured_percent": 2.8, "vCPU_hours": 2.6, "longest_run": "Our DFT code, PBE0 relaxation (10 atoms, 48 k-points, 4 steps): 6.7 min on 16 vCPUs (AMD EPYC)", "notes_on_the_results": {"notes": ["Its formation energy is from double hcp Pr (space group P6_3/mmc), hcp Lu (space group P6_3/mmc, ferromagnetic in the lowest state that our search found in PBE0, unlike the real metal) and trigonal Se (space group P3_121)."]}}, {"method": "r²SCAN0", "program": "our DFT code", "values": {"formation energy": -2.325}, "volume_above_measured_percent": 2.5, "vCPU_hours": 2.5, "longest_run": "Our DFT code, r²SCAN0 relaxation (10 atoms, 48 k-points, 4 steps): 3.2 min on 16 vCPUs (AMD EPYC)", "notes_on_the_results": {"notes": ["Its formation energy is from double hcp Pr (space group P6_3/mmc), hcp Lu (space group P6_3/mmc, ferromagnetic in the lowest state that our search found in r²SCAN0, unlike the real metal) and trigonal Se (space group P3_121)."]}}, {"method": "r²SCANh", "program": "our DFT code", "values": {"formation energy": -2.233}, "volume_above_measured_percent": 2.7, "vCPU_hours": 4.1, "longest_run": "Our DFT code, r²SCANh relaxation (10 atoms, 48 k-points, 4 steps): 12 min on 16 vCPUs (AMD EPYC)", "notes_on_the_results": {"notes": ["Its formation energy is from double hcp Pr (space group P6_3/mmc), hcp Lu (space group P6_3/mmc, ferromagnetic in the lowest state that our search found in r²SCANh, unlike the real metal) and trigonal Se (space group P3_121)."]}}]}, "without_a_value": [{"methods": ["HSE06 in VASP"], "why": "Our set-up doesn't run it."}, {"methods": ["r²SCAN in ABINIT"], "why": "Our set-up doesn't run it."}, {"methods": ["revTPSS in VASP"], "why": "Our set-up doesn't run it."}, {"methods": ["r²SCAN-L in VASP"], "why": "Our set-up doesn't run it."}]}